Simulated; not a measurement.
{"formula": "RbGdTe4", "space_group": "P4/nbm", "property": "lattice thermal conductivity", "of": {"temperature_K": 600}, "method": {"name": "the phonons' Boltzmann equation with three-phonon, four-phonon and isotope scattering but none by spins, and wave-like tunnelling between branches, on forces from r²SCAN+rVV10", "program": "The DFT code, phono3py 4.13 and FourPhonon 1.3, with our own scripts for the force constants", "known_error": "In our tests near 300 K, some in PBEsol, crystals that were too anharmonic for this method or had imaginary modes came out at 0.3 to 4 times the measured value."}, "notes": ["Wavevectors q are in the reciprocal axes of the conventional cell.", "The values leave out spin–orbit coupling.", "The remaining notes are on the crystal's structure and ground state.", "r²SCAN+rVV10 can choose the wrong magnetic order, or give one to a crystal that really has none."], "caution": "Some of these results are doubtful; see the notes after them.", "values": {"conductivity_W_per_m_K": null}, "structure": {"origin_choice": 2, "cell": {"a": 6.871, "c": 8.988}, "sites": [["Rb", "2a", 0.25, 0.25, 0], ["Gd", "2b", 0.25, 0.25, 0.5], ["Te", "8m", 0.1061, 0.8939, 0.2949]], "relaxed_in": "r²SCAN+rVV10", "starting_structure": "a measured one from the Crystallography Open Database"}, "ground_state": {"method": "r²SCAN+rVV10", "program": "dft", "energy_above_hull_meV_per_atom": 0, "magnetic_order": "antiferromagnetic"}, "notes_on_the_results": {"notes": ["The conductivity isn't settled, since in displacements as large as thermal motion's at 600 K the cubic forces are 30.6% of the harmonic ones, and we trust force constants of the lattice at rest only up to 30%. Its phonons' widths are on average 4.7% of their frequencies. The fitted force constants give no imaginary phonon.", "The solution itself came to 0.74 W/(m K), as a mean over directions. That and the figures below may be far off, and count as no values. In our tests, crystals that were too anharmonic mostly came out at 0.4 to 0.9 times their measured conductivities, but CuI at 4 times. The force constants were fitted to the forces in 40 randomly displaced supercells, with Born charges found by perturbation theory with PBEsol, on the crystal as relaxed in that.", "By direction, the solution came to 0.93 W/(m K) in the plane of a and b, and 0.35 along c.", "The forces are those of the antiferromagnetic state that was calculated, at 0 K. Its spins then have less symmetry than the crystal, so the fit averages the force constants over their domains, and misses the harmonic forces by 1.4%. Heat that the spins carry is left out, and so is their scattering of phonons. That scattering would lower the lattice's part, above all where the spins are disordered. In our test at 300 K, MnF₂, MnO and MnTe, and NiO and Fe₂O₃ with a U, came out at 0.7 to 1.4 times their measured conductivities, but Cr₂O₃ at 3.4 times.", "The heat capacity is 1.17 MJ/(m³ K). In displacements as large as classical thermal motion's, the cubic forces are 31% of the harmonic ones. The strongest bonds set that figure, which says little of a loosely held atom. Over all the modes, most of which carry little heat, the phonons' widths are on average 4.7% of their frequencies. Four-phonon collisions make 12% of the scattering of those that carry the heat.", "Half of the heat is carried by phonons below 34 cm⁻¹, and nine tenths below 74, in a spectrum that reaches 179 and whose widest gap runs from 135 to 167. Half is carried by free paths of over 9.1 nm, in modes that hold 1.3% of the heat capacity. Half is carried by phonons that are faster than 1.7 km/s, and half by those that live longer than 4.9 ps. These medians follow whichever modes still carry the heat, so more scattering can raise them. Those figures are of the mean over directions. In the worst one, half of the heat is carried by modes that hold 0.36% of the heat capacity, and the carriers' velocities have a median component that way of 0.96 km/s, and their lifetimes a median of 7.2 ps. In the best, those are 0.88%, 1.5 km/s and 4.9 ps.", "By frequency, 27% of the heat is carried below 20 cm⁻¹, and from there, in steps of 10 cm⁻¹, the shares are 17, 18, 13, 6, 6, 5, 3 and 2%, with 3% above 100. By branch, counted from the lowest at each wavevector, the first 6 carry 19, 25, 26, 5, 2 and 1%, and the other 30 together 21%.", "These are the 8 modes with the largest shares of the heat on this mesh of 847 wavevectors, each with its number of equivalent wavevectors, its frequency, speed and lifetime, and their joint share: branch 3 at q = (1/11, 0, 0), ×4, 14 cm⁻¹, 3.2 km/s, 45 ps, 6.0%; branch 1 at q = (1/11, 0, 1/7), ×8, 12 cm⁻¹, 1.6 km/s, 43 ps, 2.9%; branch 2 at q = (1/11, 0, 0), ×4, 12 cm⁻¹, 2.6 km/s, 31 ps, 2.6%; branch 3 at q = (1/11, 1/11, 0), ×4, 24 cm⁻¹, 3.8 km/s, 14 ps, 2.2%; branch 3 at q = (2/11, 1/11, 1/7), ×16, 37 cm⁻¹, 3.2 km/s, 5.8 ps, 2.2%; branch 3 at q = (2/11, 1/11, 0), ×8, 36 cm⁻¹, 3.5 km/s, 8.9 ps, 2.0%; branch 2 at q = (1/11, 0, 1/7), ×8, 14 cm⁻¹, 2.3 km/s, 16 ps, 2.0%; branch 3 at q = (1/11, 1/11, 1/7), ×8, 26 cm⁻¹, 3.4 km/s, 7.5 ps, 1.9%. The modes nearest Γ also stand for the longer waves that the mesh misses, so their shares, and those of the lowest frequencies, depend on the mesh.", "It would be 12% higher without four-phonon scattering, the same with one isotope of each element, and the same by relaxation times. Tunnelling between modes gives 18% of it, or 0.13 W/(m K), which is left out of the shares of the heat above. Our own correction for the longest sound waves, which phono3py's mesh samples poorly, gives 8% of the conductivity. In grains of 100 nm, whose walls scatter every phonon, it is 0.63 W/(m K), or 85% as much. That includes 0.13 W/(m K) of tunnelling, which was calculated again with the walls' scattering added to the modes' widths. Of the heat in those grains, tunnelling aside, half is carried below 37 cm⁻¹ and nine tenths below 79, and the lowest three branches carry 65%. With tunnelling, the conductivity within such a grain is 0.80 W/(m K) along a, 0.80 along b and 0.30 along c. Tunnelling isn't calculated again for the mean values without four-phonon scattering and with one isotope of each element, but is held at 0.13 W/(m K).", "By the fitted force constants, the lowest optical mode at Γ is 38 cm⁻¹, with 68% of its kinetic energy on Te and 27% on Gd; and the lowest mode of the waves that double the cell, at Z, is 21 cm⁻¹, moving the atoms mostly perpendicular to c, with 75% of its kinetic energy on Te and 25% on Gd. Under 40 cm⁻¹ the fit can be off by tens of cm⁻¹, and can hide a weak instability. A mode can be low because its atoms are heavy, so these shares needn't show which atom is held most loosely.", "At 600 K its phonons are strongly damped. Heat then also shifts their frequencies, which is left out, and can change the value by a third or more.", "A separate calculation of its harmonic spectrum, by frozen waves, found no imaginary mode at its own wavevectors.", "The remaining notes are on the crystal's structure and ground state.", "In r²SCAN+rVV10, a gap as narrow as this crystal's is often half the real one, or less."]}, "run_times": {"this_property": ["Drawing of randomly displaced supercells: 1 s on 4 vCPUs (AMD EPYC).", "r²SCAN+rVV10 single point, 8 runs (120 atoms, spin-polarised): from 4.0 min to 7.5 min (both of those: 12 k-points) on 32 vCPUs, summing to 39 min.", "r²SCAN+rVV10 single point, 36 runs (spin-polarised): from 1.9 min (72 atoms, 9 k-points) to 6.3 min (96 atoms, 12 k-points) on 16 vCPUs, summing to 2.6 h.", "PBEsol single point (24 atoms, 16 k-points, spin-polarised): 23 s on 4 vCPUs (AMD EPYC).", "PBEsol single point, 2 runs (24 atoms, spin-polarised): 19 s (48 k-points) and 24 s (4×4×4 k-mesh) on 16 vCPUs (AMD EPYC).", "PBEsol relaxation (24 atoms, 3×3×3 k-mesh, spin-polarised, 7 steps): 28 s on 16 vCPUs (AMD EPYC).", "PBEsol single point with band energies, 3 runs (24 atoms, 48 k-points, spin-polarised): from 42 s (bands at 22 k-points) to 47 s (bands at 25 k-points) on 16 vCPUs (AMD EPYC), summing to 2.2 min.", "PBEsol DFPT permittivity and Born charges with their ground state (24 atoms, 48 k-points, 320-point k-mesh for the field's response in a reduced basis, spin-polarised): 23 min on 32 vCPUs (Intel Xeon).", "phono3py and FourPhonon, phonon Boltzmann transport with three-phonon scattering and randomly sampled four-phonon processes, after a fit of force constants to given forces (12 atoms, 847 three-phonon q-points): 4.0 min on 16 vCPUs (AMD EPYC).", "Together these used 76 vCPU-hours."]}}